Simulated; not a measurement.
{"formula": "NaBH4", "space_group": "P4_2/nmc", "property": "band gap under pressure", "method": {"name": "r²SCAN, from cells of slightly less and more volume with the shape and atoms relaxed, at 0 K", "program": "dft", "known_error": "In our tests of r²SCAN on nine mostly stiff crystals without moments, the gap's dE/d ln V was on average 1.0 eV from the measured one and its dE/dP 7 meV per GPa, though a soft crystal's error per GPa can be many times that."}, "notes": ["The remaining notes are on the crystal's structure and ground state.", "The gap in r²SCAN is typically 20 to 30% too narrow, by our tests."], "caution": "Some of these results are doubtful; see the notes after them.", "structure": {"origin_choice": 2, "cell": {"a": 4.294, "c": 5.802}, "sites": [["Na", "2a", 0.75, 0.25, 0.75], ["B", "2b", 0.75, 0.25, 0.25], ["H", "8g", 0.25, 0.5175, 0.6295]], "relaxed_in": "r²SCAN", "starting_structure": "a calculated one from the Materials Project"}, "values": {"gap_slope_with_pressure_meV_per_GPa": -26.1, "gap_slope_with_log_volume_eV": 0.58, "least_direct_gap_slope_with_log_volume_eV": 0.55, "hydrostatic_bulk_modulus_GPa": 22.2}, "measured": ["Measured: bulk modulus 22.2 GPa (tetragonal)."], "ground_state": {"method": "r²SCAN", "program": "dft", "energy_above_hull_meV_per_atom": 0, "band_gap_eV": 6.84, "magnetic_order": "none"}, "notes_on_the_results": {"notes": ["With 2% less and more volume (steps of 0.02 in ln V), and the shape and atoms relaxed, the pressure changes by +0.46 and −0.42 GPa, which is a bulk modulus of 22.2 GPa. Each 1% of volume changes a by 0.36% and c by 0.27%.", "The r²SCAN gap changes by −14 meV when squeezed and by +9 meV when stretched, so dE/d ln V is 0.58 eV and dE/dP is −26.1 meV per GPa.", "The least direct gap changes by −14 meV when squeezed and by +9 meV when stretched, so its dE/d ln V is 0.55 eV and its dE/dP is −24.9 meV per GPa.", "A slope of under 1 eV in the volume is within the method's error, so even its sign is unsure."]}, "run_times": {"this_property": ["r²SCAN relaxation in a fixed cell, 5 runs (12 atoms, 360 k-points): from 3 s (1 step) to 12 s (3 steps) on 16 vCPUs, summing to 29 s.", "r²SCAN single point with band energies, 3 runs (12 atoms, 96 k-points, bands at 66 k-points): 7 to 8 s each on 4 vCPUs (AMD EPYC), summing to 23 s.", "Together these used 9.3 vCPU-minutes."]}}